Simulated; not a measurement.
{"formula": "La3ZnAl3Ge2", "space_group": "P-62m", "property": "relaxed structure and formation energy", "method": {"name": "r²SCAN", "program": "dft", "known_error": "On alloys and other crystals with few anions or none in our tests, it missed measured formation enthalpies by 0.05 eV per atom and volumes by 1.5% on average. Its competing phases and elements may have used any of our builds. Put on one zero, their energies agreed within 0.13 meV per atom in nine of ten, but about one magnetic run in fifty ended in another state."}, "notes": ["A learned potential took the relaxation's first steps, and DFT finished it. No distortion of lower symmetry was looked for, except any that an order of spins or orbitals brings, so the crystal may be unstable against one.", "The hull is built from a list of measured and predicted phases of these elements, in the same method. Most of those were relaxed by a learned potential and then loosely by DFT, which in a few left the potential's cell as it was.", "The states at the Fermi level are averaged over about 0.1 eV.", "The formation energy is relative to double hcp La, hcp Zn, fcc Al and diamond Ge.", "Our list of phases has no other structure of this formula, so none was compared."], "values": {"formation_energy_eV_per_atom": -0.652, "energy_above_hull_meV_per_atom": 71, "cohesive_energy_eV_per_atom": 4.19, "band_gap_eV": 0.0, "states_at_fermi_level_per_eV_per_atom": 0.32, "unenhanced_sommerfeld_coefficient_mJ_per_K2_per_mol_of_atoms": 0.75, "density_g_per_cm3": 5.68, "volume_Å3_per_atom": 23.0, "magnetic_order": "none", "dimensions_of_bonding": 3, "is_polar": false, "nearest_neighbours_Å": {"Zn–Al": 2.76, "Al–Ge": 2.93, "La–Zn": 2.98}, "neighbours": {"La": "1 Zn at 2.98 Å, 4 Ge at 3.14 Å, 6 Al (4 at 3.39 and 2 at 3.50 Å) and 4 La at 3.90 Å", "Zn": "6 Al at 2.76 Å and 3 La at 2.98 Å", "Al": "2 Zn at 2.76 Å, 2 Al at 2.91 Å, 2 Ge at 2.93 Å and 6 La (4 at 3.39 and 2 at 3.50 Å)", "Ge": "3 Al at 2.93 Å and 6 La at 3.14 Å"}, "lowest_mixture_of_other_formulas": [{"formula": "La3Al2Ge2", "space_group": "Immm", "share_of_atoms": 0.389, "formation_energy_eV_per_atom": -0.808, "structure_is_from": "our own calculations"}, {"formula": "LaAlGe", "space_group": "I4_1md", "share_of_atoms": 0.333, "formation_energy_eV_per_atom": -0.803, "structure_is_from": "the Materials Project"}, {"formula": "LaZn2Al2", "space_group": "I4/mmm", "share_of_atoms": 0.278, "formation_energy_eV_per_atom": -0.507, "structure_is_from": "the Materials Project"}], "energy_above_that_mixture_meV_per_atom": 71}, "structure": {"cell": {"a": 7.392, "c": 4.375}, "sites": [["La", "3f", 0.4027, 0, 0], ["Zn", "1a", 0, 0, 0], ["Al", "3g", 0.7724, 0, 0.5], ["Ge", "2d", "1/3", "2/3", 0.5]], "relaxed_in": "r²SCAN", "before_relaxation": {"source": "a calculated one from the Alexandria database", "space_group": "P-62m", "cell": {"a": 7.398, "c": 4.385}, "sites": [["La", "3f", 0.403, 0, 0], ["Zn", "1a", 0, 0, 0], ["Al", "3g", 0.7688, 0, 0.5], ["Ge", "2d", "1/3", "2/3", 0.5]]}}, "notes_on_the_results": {"notes": ["No lower state came from starting with parallel spins."]}, "run_times": {"relaxation_and_ground_state": ["The learned potential PET-MAD, first guess at the structure, which DFT may not use (9 atoms): 9 s on 4 vCPUs (Intel Xeon).", "r²SCAN single point, 5 runs (9 atoms): from 17 s (45 k-points, spin-polarised) to 32 s (200 k-points, spin-polarised, light settings) on 4 vCPUs (Intel Xeon), summing to 2.2 min.", "r²SCAN relaxation (9 atoms, 225 k-points, 5 steps): 36 s on 4 vCPUs (Intel Xeon).", "r²SCAN single point with band energies (9 atoms, 243 k-points, bands at 116 k-points): 16 s on 16 vCPUs (Intel Xeon).", "Together these used 16 vCPU-minutes."]}}